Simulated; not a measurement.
{"formula": "UCI", "space_group": "C2/m", "property": "magnetic ground state among collinear orders", "method": {"name": "r²SCAN+rVV10", "program": "dft", "known_error": "On compounds of Ce, Yb and the actinides in our tests, it told rightly whether a magnet has a net moment or is an antiferromagnet in 29 of 41, and gave moments to 30 of 43 that have no magnetic order. Its competing phases and elements may have used any of our builds. Put on one zero, their energies agreed within 0.13 meV per atom in nine of ten, but about one magnetic run in fifty ended in another state."}, "notes": ["The moments are spins alone, and a site's is that within a sphere whose radius is about 0.4 of its atom's shortest bond.", "The values with spin–orbit coupling rest on a further run, with no atom moved and the spins started along c. All the others leave it out. A small change in an actinide's spin doesn't show that the coupling matters little.", "A partly filled 5f shell has several states in r²SCAN, and a calculation can end in one that is up to 0.1 eV per atom above the lowest, with another gap and another ranking of the magnetic orders. In our tests, r²SCAN's volumes for metals with moments on uranium ran from 4% too small to 7% too large.", "The moments on uranium are the spins alone, without the orbital moment, which opposes the spin and is usually as large or larger. The real moments on uranium, and their order, may be quite different, and in many such metals they vanish.", "The fillings of the 5f orbitals in these states weren't compared, so some of the difference between them may not be a coupling of the spins.", "DFT can miss strong correlation in the 5f bands of uranium, so the real states at the Fermi level may be quite different.", "Without a U, r²SCAN+rVV10 can turn an insulating oxide or halide with moments into a metal.", "r²SCAN+rVV10 can give a metal moments that are too large, or that the real one lacks, and can choose the wrong order."], "caution": "Some of these results are doubtful; see the notes after them.", "structure": {"cell": {"a": 7.316, "b": 3.786, "c": 10.546, "beta": 93.17}, "sites": [["U", "4i", 0.1454, 0, 0.127], ["C", "4i", 0.4199, 0, 0.0335], ["I", "4i", 0.1683, 0, 0.6647]], "relaxed_in": "r²SCAN+rVV10", "starting_structure": "a calculated one from the Alexandria database"}, "values": {"magnetic_order": "antiferromagnetic", "kind_of_order_is_decided_in_this_method": true, "net_moment_μB_per_formula_unit": 0.0, "site_moments_μB": {"U": [1.75, -1.75], "I": [0.03, -0.03]}, "with_spin_orbit": {"sizes_of_spin_moments_μB": {"U": 1.56}}, "without_it_on_the_same_k_points": {"sizes_of_spin_moments_μB": {"U": 1.75}}, "list_of_orders": [{"order": "spins opposed in none of the U–U pairs at 3.27 Å, all at 3.63 Å and none at 8.17 Å", "energy_meV_per_magnetic_atom": -29}, {"order": "spins opposed in none of the U–U pairs at 3.27 Å, all at 3.63 Å and all at 8.17 Å", "energy_meV_per_magnetic_atom": -29}, {"order": "spins opposed in half of the U–U pairs at 3.27 Å, all at 3.63 Å and none at 8.17 Å", "energy_meV_per_magnetic_atom": -28}, {"order": "spins opposed in none of the U–U pairs at 3.27 Å, half at 3.63 Å and half at 8.17 Å", "energy_meV_per_magnetic_atom": -28}, {"order": "the ground state's order (spins opposed in all of the U–U pairs at 3.27 Å, all at 3.63 Å and all at 8.17 Å)", "energy_meV_per_magnetic_atom": -26}, {"order": "parallel spins", "energy_meV_per_magnetic_atom": 0}]}, "ground_state": {"method": "r²SCAN+rVV10", "program": "dft", "energy_above_hull_meV_per_atom": 0}, "notes_on_the_results": {"notes": ["By their coarse meshes of k-points, the list's energies can be several meV off.", "Spins are opposed in all of the U–U pairs at 3.33 Å and in all at 3.68 Å. The spins form alternating (001) layers, 2.7 to 7.9 Å apart.", "This is the lowest state found from 13 collinear starts. The list's distances and energies, per U, are from rougher runs with fewer k-points, on the structure relaxed from parallel spins. With the two compared states relaxed and with the full k-points, this state lies 36 meV per U below parallel spins. The order that is lowest in the list has no final run to set against this one, so the pattern of the opposed spins is in doubt. The list leaves out further states, from −26 up.", "Spin–orbit coupling takes the ground state's density of states at the Fermi level from 0.29 to 0.47 per eV per atom."]}}